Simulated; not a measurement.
{"material": "amorphous SiO₂/largely crystalline HfO₂ with an oxide layer of 50% B and 50% Ba, at 10.9×10¹⁴ cations/cm²", "family": "thinner and thicker dipole layers between amorphous silica and largely crystalline hafnia", "design": {"dopant": "B", "codopant": "Ba", "share": 50, "cations": 12}, "added_cations_1e14_per_cm2": {"B": 5.44, "Ba": 5.44}, "method": "Learned potentials made this structure. NEP89 quenched the two films, and PET-MAD relaxed them, and then, with every mass set to 25 u, melted the middle of the stack at 5000 K, held it at 3200 K for 4.5 ps, cooled it to 1400 K in 9 ps and then to 100 K, and relaxed it. r²SCAN at 500 eV (PAW, Γ point, dipole correction) then relaxed it for up to 12 steps, towards 0.12 eV/Å. Atoms tagged 0 stayed where the potentials put them, and those tagged 2 moved as one body. The undoped stacks' and crystalline oxides' values were calculated beforehand in the DFT code, with the same PAW files. A threshold shift is the vacuum step of a blank, which is the same stack with a layer of HfO₂, less this stack's. The blank's layer has as many cations as this one. What HSE06 adds to the blank is taken from a blank with eight. No cell was tested for whether bonds still join the silica to the hafnia.", "check_against_measurements": "At this dose the method failed its check. With La, Al and Y, mean shifts from the blank were 0.37 V off, where predicting no shift gives 0.29, though the three came out in the measured order. From the stack with no layer, which wasn't the check's zero, they were 0.20 V off. The measured values were interpolated or scaled from other doses, and the other elements and quantities are unchecked at this one. No measured shift was compared for B. No measured shift was compared for Ba.", "limits": "There is no silicon channel, gate metal or fixed charge, and the layer was put at the interface by hand. The potentials have no explicit long-range electrostatics. PET-MAD's energies favour large dipoles more than r²SCAN's do, so it probably exaggerates differences between layers. The slab's free faces can set its gap. The melt's height is fixed by an assumed volume for each oxide, which the added thickness mostly repeats.", "note": "This is one small glass. Its step scatters from glass to glass by 0.6 to 1.2 V, depending on the layer, so only the mean of many is a prediction. A state's shares are as the DFT code divides it among the atoms, and another division would give other shares.", "zero_of_the_shifts": "The blank only adds HfO₂ to HfO₂, which should shift nothing, yet its vacuum step lies 0.41 ± 0.05 V from that of the stack with no layer, for an unknown cause. So the zero of these shifts is unsure by about that much, and those from the blank were mostly more negative than the measured ones.", "threshold_shift_of_all_cells_V": {"mean": -1.171, "standard_error": 0.091, "cells": 126, "mean_from_the_stack_with_no_layer": -0.758}, "r2SCAN": {"vacuum_step_hafnia_less_silica_eV": -0.538, "slab_gap_eV": 3.456, "highest_filled_state_shares": {"Si": 0.01, "O": 0.92, "Hf": 0.0, "B": 0.04, "Ba": 0.02}, "lowest_empty_state_shares": {"Si": 0.0, "O": 0.4, "Hf": 0.6, "B": 0.0, "Ba": 0.0}, "threshold_shift_V": -1.086, "largest_force_left_eV_per_angstrom": 0.086, "dopants": {"B": {"effective_coordination_number": 2.77, "oxygen_bond_angstrom": 1.353, "share_of_its_oxygens_on_Si": 0.2, "share_of_its_oxygens_on_Hf": 0.53}, "Ba": {"effective_coordination_number": 6.01, "oxygen_bond_angstrom": 2.715, "share_of_its_oxygens_on_Si": 0.49, "share_of_its_oxygens_on_Hf": 0.43}}, "Si_O_Si_bridges": 44, "oxygens_on_one_Si": 9, "O_O_bonds": 0}, "structure_from_the_learned_potentials": {"cell_angstrom": [10.5, 10.5, 31.0], "elements": "Si Si O O O O Si Si O Si Si Si O O Si O O O O O Si Si Si O Si Si O O Si Si O Si O O O O O Si Si O O O O O O O O O O O Si O Si O O O Si O O O Si O O O O O O O O Si Si O O O O O Hf Hf Hf O O O Hf O O O O O Hf O Hf O Hf O O O O Hf O O Hf O Hf Hf Hf O O Hf Hf O Hf O O O O O Hf O O O O O Hf Hf Hf O Hf O Hf O O O O O O Hf O O O O O Hf O Hf O O O O B Ba B B Ba B O O B O Ba O O B O Ba O O O O Ba Ba O", "tags": "111011101000100000101010100111110001000011100110010010100101111001100101112111111212122221212121122212221112112222121112212121122211112222221121111111111111111111111111111", "positions_angstrom": [[1.237, 0.301, 15.071], [8.101, 1.156, 9.412], [1.75, 5.7, 9.78], [2.651, 1.291, 7.472], [1.349, 1.422, 16.258], [7.82, 7.798, 13.043], [2.339, 0.95, 12.262], [8.625, 1.405, 6.362], [8.293, 5.666, 11.478], [2.862, 2.906, 7.402], [1.826, 6.92, 8.755], [10.411, 3.842, 6.313], [4.155, 8.173, 10.673], [6.499, 3.457, 7.636], [7.624, 4.631, 7.68], [4.256, 3.054, 6.481], [7.015, 5.874, 6.856], [8.949, 10.359, 5.94], [2.454, 10.076, 11.351], [7.37, 8.236, 5.814], [6.926, 8.7, 14.114], [3.783, 0.12, 7.509], [2.857, 4.536, 10.154], [3.461, 9.398, 6.478], [7.365, 6.979, 11.699], [7.291, 8.768, 9.02], [8.755, 1.414, 8.006], [6.273, 7.781, 19.708], [8.733, 0.815, 14.092], [7.986, 4.035, 10.807], [1.478, 9.317, 15.557], [4.276, 6.749, 11.463], [2.096, 7.242, 5.609], [6.136, 8.044, 8.13], [7.091, 1.838, 5.876], [3.222, 6.61, 12.64], [9.135, 4.276, 7.225], [0.604, 6.722, 6.096], [6.324, 7.329, 6.667], [3.176, 3.6, 8.861], [8.73, 1.062, 12.481], [9.471, 0.786, 10.202], [7.363, 2.418, 10.137], [7.843, 4.937, 9.243], [9.776, 2.42, 5.73], [7.447, 8.059, 10.46], [1.685, 8.307, 9.597], [1.421, 3.504, 6.896], [3.222, 7.095, 7.932], [9.498, 3.338, 11.168], [3.409, 7.758, 6.454], [8.639, 8.682, 8.061], [7.602, 3.674, 14.006], [4.869, 7.239, 5.945], [0.868, 1.588, 11.897], [10.0, 7.893, 5.831], [8.78, 8.806, 6.413], [7.863, 10.001, 14.494], [7.026, 10.352, 9.268], [7.154, 3.627, 12.365], [9.835, 1.732, 11.465], [5.824, 6.568, 11.963], [2.28, 3.928, 11.479], [5.224, 0.85, 7.285], [3.758, 9.966, 8.97], [0.154, 2.835, 17.747], [4.21, 5.429, 10.456], [0.204, 5.249, 5.476], [0.657, 6.54, 7.714], [2.968, 9.157, 10.144], [5.748, 2.313, 6.764], [5.534, 9.192, 13.541], [3.932, 0.331, 18.058], [9.396, 2.219, 20.829], [7.97, 2.526, 25.519], [8.606, 7.449, 20.619], [5.074, 4.606, 16.628], [7.483, 5.961, 19.73], [5.033, 7.848, 21.333], [10.248, 0.542, 14.453], [3.324, 4.95, 20.539], [2.72, 6.03, 25.512], [10.443, 7.907, 21.349], [10.412, 2.529, 25.462], [2.945, 7.994, 18.01], [7.972, 6.024, 25.514], [2.714, 9.53, 25.516], [10.366, 7.781, 23.505], [9.117, 7.778, 25.092], [0.911, 7.999, 19.633], [6.53, 9.526, 23.991], [1.146, 2.59, 21.852], [9.118, 0.775, 25.094], [0.661, 6.045, 21.892], [7.643, 4.272, 23.702], [3.27, 7.506, 20.542], [8.466, 4.57, 20.853], [3.864, 0.777, 25.092], [5.116, 0.776, 23.507], [7.645, 0.773, 23.706], [4.911, 4.18, 21.273], [5.117, 7.775, 23.505], [3.864, 7.778, 25.089], [3.866, 4.278, 25.093], [0.279, 0.751, 21.281], [6.37, 9.409, 21.891], [6.444, 2.598, 21.877], [1.28, 6.03, 23.986], [7.625, 9.352, 20.15], [6.026, 6.028, 21.699], [6.53, 6.024, 23.99], [7.644, 7.777, 23.704], [5.116, 4.276, 23.509], [10.368, 0.777, 23.506], [1.221, 9.478, 21.914], [10.413, 6.03, 25.459], [2.489, 6.247, 19.036], [8.231, 9.93, 18.327], [4.087, 9.8, 20.782], [2.394, 7.781, 23.697], [2.395, 0.78, 23.7], [9.307, 9.832, 21.101], [6.529, 2.523, 23.992], [7.612, 2.631, 20.067], [1.278, 9.53, 23.986], [6.238, 4.216, 19.618], [5.176, 0.837, 21.418], [10.408, 9.53, 25.461], [1.281, 2.529, 23.988], [2.719, 2.53, 25.517], [1.375, 0.418, 19.658], [9.073, 5.733, 18.509], [8.378, 6.322, 15.827], [0.837, 6.019, 17.695], [5.155, 9.526, 25.459], [9.117, 4.274, 25.089], [5.161, 2.526, 25.465], [5.163, 6.03, 25.465], [7.966, 9.526, 25.524], [2.395, 4.279, 23.702], [4.075, 2.343, 20.875], [10.36, 4.169, 21.389], [10.367, 4.275, 23.503], [2.586, 9.266, 19.496], [0.588, 4.82, 19.603], [6.588, 7.811, 15.47], [6.405, 6.09, 17.126], [3.717, 1.715, 12.046], [0.208, 1.74, 17.053], [3.535, 7.841, 15.147], [4.422, 1.315, 17.457], [8.637, 0.703, 17.915], [0.507, 5.585, 12.329], [10.423, 5.46, 18.528], [3.984, 5.29, 15.277], [8.028, 1.862, 18.276], [9.266, 5.83, 14.867], [9.762, 0.679, 17.109], [4.327, 4.051, 13.107], [3.684, 5.084, 17.964], [8.043, 2.192, 14.584], [7.111, 6.703, 16.132], [8.895, 4.672, 14.149], [10.182, 8.206, 16.912], [6.696, 0.742, 20.135], [2.285, 0.622, 13.858], [4.74, 2.449, 16.977], [10.409, 6.444, 14.655], [5.777, 0.426, 11.736], [2.348, 2.808, 18.896], [6.346, 4.091, 14.909]]}, "structure_after_r2SCAN": {"cell_angstrom": [10.5, 10.5, 31.0], "elements": "Si Si O O O O Si Si O Si Si Si O O Si O O O O O Si Si Si O Si Si O O Si Si O Si O O O O O Si Si O O O O O O O O O O O Si O Si O O O Si O O O Si O O O O O O O O Si Si O O O O O Hf Hf Hf O O O Hf O O O O O Hf O Hf O Hf O O O O Hf O O Hf O Hf Hf Hf O O Hf Hf O Hf O O O O O Hf O O O O O Hf Hf Hf O Hf O Hf O O O O O O Hf O O O O O Hf O Hf O O O O B Ba B B Ba B O O B O Ba O O B O Ba O O O O Ba Ba O", "tags": "111011101000100000101010100111110001000011100110010010100101111001100101112111111212122221212121122212221112112222121112212121122211112222221121111111111111111111111111111", "positions_angstrom": [[1.454, 0.367, 14.959], [8.118, 1.146, 9.414], [1.797, 5.691, 9.769], [2.651, 1.291, 7.472], [1.518, 1.566, 16.069], [7.944, 7.784, 13.017], [2.463, 0.992, 12.129], [8.625, 1.405, 6.362], [8.396, 5.667, 11.444], [2.862, 2.906, 7.402], [1.826, 6.92, 8.755], [10.411, 3.842, 6.313], [4.218, 8.142, 10.648], [6.499, 3.457, 7.636], [7.624, 4.631, 7.68], [4.256, 3.054, 6.481], [7.015, 5.874, 6.856], [8.949, 10.359, 5.94], [2.529, 10.029, 11.366], [7.37, 8.236, 5.814], [7.08, 8.706, 14.092], [3.783, 0.12, 7.509], [2.92, 4.543, 10.158], [3.461, 9.398, 6.478], [7.46, 6.969, 11.682], [7.291, 8.768, 9.02], [8.755, 1.414, 8.006], [6.594, 7.791, 19.581], [8.94, 0.809, 14.039], [8.082, 4.035, 10.79], [1.79, 9.421, 15.503], [4.373, 6.724, 11.445], [2.096, 7.242, 5.609], [6.136, 8.044, 8.13], [7.091, 1.838, 5.876], [3.349, 6.573, 12.642], [9.135, 4.276, 7.225], [0.604, 6.722, 6.096], [6.324, 7.329, 6.667], [3.176, 3.6, 8.861], [8.88, 1.094, 12.44], [9.504, 0.75, 10.157], [7.413, 2.423, 10.137], [7.843, 4.937, 9.243], [9.776, 2.42, 5.73], [7.498, 8.063, 10.451], [1.71, 8.297, 9.613], [1.421, 3.504, 6.896], [3.222, 7.095, 7.932], [9.608, 3.337, 11.056], [3.409, 7.758, 6.454], [8.639, 8.682, 8.061], [7.828, 3.675, 13.991], [4.869, 7.239, 5.945], [0.986, 1.587, 11.731], [10.0, 7.893, 5.831], [8.78, 8.806, 6.413], [7.986, 10.044, 14.418], [7.026, 10.352, 9.268], [7.327, 3.617, 12.37], [9.941, 1.733, 11.369], [5.924, 6.541, 11.937], [2.378, 3.957, 11.508], [5.224, 0.85, 7.285], [3.758, 9.966, 8.97], [0.369, 2.89, 17.669], [4.283, 5.428, 10.414], [0.204, 5.249, 5.476], [0.657, 6.54, 7.714], [3.022, 9.123, 10.146], [5.748, 2.313, 6.764], [5.667, 9.151, 13.533], [4.198, 0.272, 17.935], [9.73, 2.214, 20.648], [8.302, 2.527, 25.384], [8.934, 7.451, 20.467], [5.345, 4.572, 16.624], [7.8, 5.961, 19.607], [5.365, 7.852, 21.204], [10.446, 0.41, 14.325], [3.633, 4.96, 20.506], [3.053, 6.032, 25.378], [10.754, 7.91, 21.226], [10.744, 2.53, 25.327], [3.256, 7.963, 17.916], [8.304, 6.026, 25.38], [3.046, 9.531, 25.382], [10.698, 7.783, 23.371], [9.449, 7.779, 24.957], [1.223, 7.979, 19.514], [6.862, 9.527, 23.857], [1.466, 2.585, 21.712], [9.45, 0.776, 24.959], [0.987, 6.046, 21.755], [7.975, 4.274, 23.568], [3.588, 7.51, 20.442], [8.79, 4.563, 20.728], [4.196, 0.778, 24.957], [5.448, 0.777, 23.373], [7.977, 0.775, 23.571], [5.243, 4.181, 21.148], [5.449, 7.776, 23.37], [4.196, 7.78, 24.954], [4.199, 4.279, 24.959], [0.593, 0.748, 21.151], [6.707, 9.406, 21.762], [6.78, 2.597, 21.746], [1.613, 6.032, 23.851], [7.949, 9.348, 20.025], [6.374, 6.028, 21.556], [6.862, 6.026, 23.856], [7.976, 7.778, 23.569], [5.448, 4.277, 23.374], [10.7, 0.778, 23.372], [1.558, 9.478, 21.774], [10.745, 6.031, 25.324], [2.766, 6.224, 18.994], [8.534, 9.948, 18.197], [4.437, 9.795, 20.642], [2.726, 7.782, 23.563], [2.728, 0.781, 23.566], [9.631, 9.822, 20.984], [6.862, 2.524, 23.857], [7.93, 2.634, 19.931], [1.61, 9.532, 23.852], [6.552, 4.216, 19.477], [5.512, 0.836, 21.285], [10.74, 9.532, 25.327], [1.613, 2.53, 23.854], [3.051, 2.531, 25.383], [1.672, 0.399, 19.522], [9.389, 5.703, 18.388], [8.597, 6.378, 15.777], [1.147, 6.018, 17.562], [5.487, 9.527, 25.325], [9.45, 4.275, 24.955], [5.493, 2.527, 25.331], [5.495, 6.031, 25.33], [8.298, 9.527, 25.39], [2.727, 4.28, 23.568], [4.434, 2.341, 20.703], [10.679, 4.171, 21.259], [10.699, 4.276, 23.369], [2.905, 9.249, 19.393], [0.926, 4.827, 19.478], [6.785, 7.838, 15.468], [6.662, 6.086, 17.106], [3.839, 1.724, 11.806], [0.408, 1.832, 16.918], [3.778, 7.817, 15.189], [4.694, 1.276, 17.377], [8.878, 0.731, 17.766], [0.631, 5.64, 12.313], [10.741, 5.445, 18.387], [4.252, 5.268, 15.284], [8.242, 1.876, 18.112], [9.48, 5.861, 14.841], [9.991, 0.745, 16.946], [4.449, 4.025, 13.134], [3.948, 5.023, 17.942], [8.355, 2.22, 14.575], [7.333, 6.729, 16.11], [9.091, 4.718, 14.105], [10.499, 8.225, 16.846], [7.04, 0.738, 20.025], [2.461, 0.782, 13.742], [5.007, 2.416, 16.912], [10.634, 6.463, 14.637], [5.897, 0.434, 11.786], [2.606, 2.775, 18.783], [6.577, 4.05, 14.907]]}, "run_times": ["melt and quench of 2 cells with the learned potential PET-MAD, 64 runs (171 atoms): 2,115 to 7,243 s each on 4 vCPUs (AMD EPYC, Intel Xeon).", "r²SCAN relaxation, 126 runs (171 atoms): 145 to 894 s each on 16 vCPUs (AMD EPYC, Intel Xeon).", "HSE06 single point, 4 runs (171 atoms): 556 to 896 s each on 16 vCPUs (AMD EPYC, Intel Xeon)."]}